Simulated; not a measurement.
{"formula": "Cs2NaCrF6", "space_group": "R-3m", "property": "refractive index and optical absorption", "method": {"name": "r²SCAN+U by independent particles, moved to HSE06's gap, without excitons, local fields, phonons or spin–orbit coupling", "program": "dft", "known_error": "We have no test on magnets, and in our tests on 54 other crystals with direct gaps over 1.2 eV, it missed the refractive index measured below the gap by 3% on average."}, "notes": ["In a magnet one shift for all transitions is crude, and those within an ion's own shell, which colour many such crystals, are missing.", "The onsets share the error of HSE06's gap. In our tests on 44 magnetic insulators of 3d metals, HSE06 missed the measured gap, mostly an edge of absorption, by 0.7 eV on average, and was usually too wide.", "Coordinates of k are in the reciprocal axes of the conventional cell.", "The remaining notes are on the crystal's structure and ground state.", "In our tests on five chlorides and bromides, the gap in r²SCAN with a U was up to 1.5 eV too narrow. We have tested no fluoride, whose gap may be several eV too narrow.", "r²SCAN+U can choose the wrong magnetic order, or give one to a crystal that really has none."], "caution": "Some of these results are doubtful; see the notes after them.", "structure": {"cell": {"a": 6.232, "c": 30.254}, "sites": [["Cs", "6c", 0, 0, 0.1279], ["Cs", "6c", 0, 0, 0.2822], ["Na", "6c", 0, 0, 0.4033], ["Cr", "3a", 0, 0, 0], ["Cr", "3b", 0, 0, 0.5], ["F", "18h", 0.142, 0.858, 0.4617], ["F", "18h", 0.1471, 0.8529, 0.0362]], "relaxed_in": "r²SCAN+U (U = 1 eV on Cr)", "starting_structure": "a measured one from the Crystallography Open Database"}, "values": {"refractive_index_at_long_wavelengths": 1.51, "electronic_permittivity": 2.29, "refractive_index_at_589_nm": 1.52, "birefringence_at_long_wavelengths": 0.001, "birefringence_at_589_nm": 0.001, "abbe_number": 82, "onset_of_direct_absorption_at_1_per_μm_eV": 8.32, "onset_above_band_gap_eV": 2.45, "onset_of_direct_absorption_at_10_per_μm_eV": 8.54, "direct_absorption_at_589_nm_per_μm": 0, "efficiency_of_an_ideal_solar_cell_0.5_μm_thick_by_direct_absorption_percent": 0.0}, "ground_state": {"method": "r²SCAN+U", "program": "dft", "energy_above_hull_meV_per_atom": 0, "magnetic_order": "ferromagnetic", "kind_of_order_is_decided_in_this_method": false}, "notes_on_the_results": {"notes": ["Every transition is moved up by 1.76 eV, which makes the least direct gap 5.88 eV, as in HSE06. That is also its band gap, to within 0.02 eV.", "The transition across r²SCAN+U's least direct gap, at the zone-boundary point k = (0, 0.5, 1), is forbidden or nearly so: its Kane energy 2|p|²/m is under 0.01 eV. No transition at that point up to 3.0 eV higher has a mean Kane energy of 1 eV.", "Direct absorption that is under 1 per μm, but can still matter in a thick piece, begins at the least direct gap of 5.88 eV.", "Some polarisation reaches 1 per μm at 5.94 eV, but from 6.05 to 8.30 eV none does, and only at 8.37 eV do they all. By axis, it is first reached at 8.30 eV across c and 5.94 eV along c. In between, the strongest absorption falls back to 0.00 per μm, at 6.50 eV.", "Up to 13 eV, the mean ε₂, smoothed, has peaks of 1.1 at 8.7 eV, 3.7 at 9.8 eV and 2.3 at 11.2 eV.", "A weaker band lies below the main absorption, and the onset at 1 per μm may be either's.", "The remaining notes are on the crystal's structure and ground state.", "The magnetic order is undecided, since the lowest states are too close to rank with confidence."]}, "run_times": {"this_property": ["HSE06 single point with band energies (20 atoms, 25 k-points, bands at 5 k-points, spin-polarised): 50 s on 16 vCPUs (AMD EPYC).", "r²SCAN+U single point with independent-particle optics, 2 runs (20 atoms, 108 k-points, spin-polarised): 26 s (1 k-point for the optics, 48 empty bands) and 6.9 min (79 empty bands) on 16 vCPUs (AMD EPYC).", "Together these used 2.2 vCPU-hours."]}}